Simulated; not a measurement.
{"series": "Crystals of M(iPr-guan)2H (iPr-guan is CC(C)N=C(N(C)C)[N-]C(C)C)", "what_changes": "the metal M, or the crystal's form", "about": "These values are gathered from the members' own records, and the series may have further members that aren't given here. A pair of members is compared in the methods that have both. The methods disagree on it if two put it in opposite orders, each by more than any stated margin, and it's otherwise too close to tell if one is within that margin. Signs are counted likewise. A percentage is null where the mean size is within the margin. Agreement between methods doesn't show that they're right.", "quantities": [{"quantity": "the static energy of sublimation, in kJ/mol", "methods_and_checks": ["Plane-wave PAW DFT in VASP 6.6.1, at 520 eV, without spin–orbit coupling. rev-vdW-DF2 relaxed the crystal, with its cell and in its starting symmetry unless a mode at Γ proved clearly unstable, and the free molecule. r²SCAN-D4, r²SCAN+rVV10 and, in all but the dearest crystals, PBE0-D4 are single points on those structures. The compound is taken to stay this crystal and to evaporate whole: melting, other crystal forms, the loss of a ligand and decomposition weren't calculated, so a value doesn't show that it can be sublimed. In a check against measurements, rev-vdW-DF2 met our marks for enthalpies and temperatures, but missed our mark for changes between like compounds. They're mostly halides, carbonyls, cyclopentadienyls and β-diketonates, with no amide or alkoxide. Some vibrations, single points and gases' shapes were redone after its first scores. On 69 measured crystals the enthalpy's mean error was 13% in rev-vdW-DF2, 13% in r²SCAN-D4, 19% in r²SCAN+rVV10 and 11% in PBE0-D4, with biases of +8%, +3%, +17% and +3%. Part of that is the measurements', as two of one compound differ by 13% on average, in the 39 that have several. In rev-vdW-DF2 the change between 92 like pairs was off by 14 kJ/mol (81% of its mean size), with the right sign in 40 of the 53 changes of 10 kJ/mol or more. On 29, the kelvins at which a measured pressure is reached were off by 8%, 12%, 8% and 12%, in that order of methods, and the pressures by a mean 1.0, 1.6, 1.0 and 1.7 powers of ten. For the 16 metal-organics, hypothetical packings included, log10 of the calculated pressure over the measured one averaged +1.2, +1.9, +0.1 and +2.4, and 9 M(acac)3's entropies of sublimation were 12 to 20% too high, which r²SCAN+rVV10's high enthalpies offset. Hypothetical packings were off by 24% in 25 enthalpies and 15% in 6 temperatures, in rev-vdW-DF2. The worst temperature, ZrBr4's, was off by -44%."], "members": [{"member": "Al(iPr-guan)2H in P2_1/c, COD 4331914", "rev-vdW-DF2": 135.4, "r²SCAN-D4": 120.9, "r²SCAN+rVV10": 141.7, "PBE0-D4": 110.0}, {"member": "Ga(iPr-guan)2H in P2_1/c, hypothetical, packed as its analogue in COD 4331914", "rev-vdW-DF2": 130.0, "r²SCAN-D4": 117.4, "r²SCAN+rVV10": 137.1, "PBE0-D4": 107.7}], "agreement": {"margin": 2.0, "all methods": {"on_each_member's_sign": {"agree": 2, "disagree": 0}, "on_each_pair's_order": {"agree": 1, "disagree": 0}}, "r²SCAN-D4 against rev-vdW-DF2": {"on_each_member's_sign": {"agree": 2, "disagree": 0}, "on_each_pair's_order": {"agree": 1, "disagree": 0}, "mean_difference": -13.5, "mean_absolute_difference_as_percent_of_the_mean_size": 10.2, "mean_absolute_difference_in_changes_between_members_as_percent_of_their_mean_size": 35.2}, "r²SCAN+rVV10 against rev-vdW-DF2": {"on_each_member's_sign": {"agree": 2, "disagree": 0}, "on_each_pair's_order": {"agree": 1, "disagree": 0}, "mean_difference": 6.7, "mean_absolute_difference_as_percent_of_the_mean_size": 5.0, "mean_absolute_difference_in_changes_between_members_as_percent_of_their_mean_size": 14.8}, "PBE0-D4 against rev-vdW-DF2": {"on_each_member's_sign": {"agree": 2, "disagree": 0}, "on_each_pair's_order": {"agree": 1, "disagree": 0}, "mean_difference": -23.9, "mean_absolute_difference_as_percent_of_the_mean_size": 18.0, "mean_absolute_difference_in_changes_between_members_as_percent_of_their_mean_size": 57.4}}}]}